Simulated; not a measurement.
{"formula": "BaAl4Se7", "space_group": "Pc", "property": "the band gap as a Kohn–Sham gap plus an explicit derivative discontinuity", "method": {"name": "the GLLB-SC potential, starting from the crystal as relaxed in r²SCAN+rVV10", "program": "GPAW 26.7.0", "run_in": "GLLB-SC", "in_general": "Kuisma and colleagues' potential (2010) models exact exchange, and jumps when an electron is added. It runs self-consistently on the ground state's structure, in any antiferromagnetic order, without spin–orbit coupling. Against measured gaps (Tran and Blaha's list, 2017), at measured cells, ours err by 0.35 eV without bias for 29 common s–p semiconductors. They average 0.8 eV too high for 19 wide-gap insulators, and 0.9 too low for four copper(I) compounds. GPAW gives the levels and the discontinuity, and our own scripts find the band edges. Any check in JDFTx uses pseudopotentials from an atomic solver of our own, since it can't read GPAW's files."}, "structure": {"cell": {"a": 7.652, "b": 6.523, "c": 14.704, "beta": 121.17}, "sites": [["Ba", "2a", 0, 0.1444, 0], ["Al", "2a", 0.0739, 0.3452, 0.3184], ["Al", "2a", 0.3296, 0.1345, 0.8209], ["Al", "2a", 0.559, 0.338, 0.3051], ["Al", "2a", 0.5652, 0.4882, 0.0445], ["Se", "2a", 0.0025, -0.0003, 0.2673], ["Se", "2a", 0.2393, 0.394, 0.5025], ["Se", "2a", 0.2402, 0.4791, 0.739], ["Se", "2a", 0.4703, 0.0125, 0.2253], ["Se", "2a", 0.5596, 0.1358, 0.0061], ["Se", "2a", 0.7481, 0.4745, 0.7401], ["Se", "2a", 0.7788, 0.3522, 0.4913]], "relaxed_in": "r²SCAN+rVV10", "starting_structure": "a measured one from the Crystallography Open Database"}, "values": {"band_gap_in_GLLB-SC_in_eV": 4.48, "excess_of_the_least_direct_gap_over_the_band_gap_in_GLLB-SC_in_eV": 0}, "notes_on_the_results": {"notes": ["Band gap in GLLB-SC, by GPAW, on the structure that r²SCAN+rVV10 gave: 4.48 eV, direct, at the zone-boundary point k = (0, 0.5, 0). Here k is in the reciprocal axes of the conventional cell.", "The Kohn–Sham levels lie 3.10 eV apart, and the derivative discontinuity raises the empty ones by 1.38 eV.", "Band gap in r²SCAN+rVV10 itself, by our DFT code in the ground state: 2.89 eV, direct, at the zone-boundary point k = (0, 0.5, 0)."]}, "run_times": {"this_calculation": ["GPAW, GLLB-SC ground state and band-edge search (24 atoms, 18 k-points): 22 min on 16 vCPUs (AMD EPYC)."]}}